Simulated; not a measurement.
{"formula": "Sr2CrTaO6", "space_group": "Fm-3m", "property": "magnetic ground state among collinear orders", "method": {"name": "r²SCAN+U (U = 1 eV on Cr)", "program": "dft", "known_error": "On oxides and halides with a U in our tests, it told rightly whether a magnet has a net moment or is an antiferromagnet in 158 of 184, missed measured ordered moments by 0.3 μB on average, and gave an order to 10 of 11 that really have none."}, "notes": ["The moments are spins alone, and a site's is that within a sphere whose radius is about 0.4 of its atom's shortest bond.", "The values with spin–orbit coupling rest on a further run, with no atom moved and the spins started along c. All the others leave it out.", "In our tests on oxides, the gap in r²SCAN with a U missed measured ones by 0.5 eV on average, and was about as often too wide as too narrow."], "caution": "Some of these results are doubtful; see the notes after them.", "values": {"magnetic_order": "antiferromagnetic", "kind_of_order_is_decided_in_this_method": true, "net_moment_μB_per_formula_unit": 0.0, "site_moments_μB": {"Cr": [2.37, -2.37]}, "with_spin_orbit": {"sizes_of_spin_moments_μB": {"Cr": 2.37}}, "without_it_on_the_same_k_points": {"sizes_of_spin_moments_μB": {"Cr": 2.37}}, "list_of_orders": [{"order": "the ground state's order (spins opposed in 2/3 of the Cr–Cr pairs at 5.58 Å)", "energy_meV_per_magnetic_atom": -24}, {"order": "spins opposed in half of the Cr–Cr pairs at 5.58 Å", "energy_meV_per_magnetic_atom": -20}, {"order": "parallel spins", "energy_meV_per_magnetic_atom": 0}, {"order": "no moments", "energy_meV_per_magnetic_atom": 2875}]}, "structure": {"cell": {"a": 7.895}, "sites": [["Sr", "8c", 0.25, 0.25, 0.25], ["Cr", "4a", 0, 0, 0], ["Ta", "4b", 0.5, 0.5, 0.5], ["O", "24e", 0.25, 0, 0]], "relaxed_in": "r²SCAN+U (U = 1 eV on Cr)", "starting_structure": "a calculated one from the Materials Project"}, "ground_state": {"method": "r²SCAN+U", "program": "dft", "energy_above_hull_meV_per_atom": 0}, "notes_on_the_results": {"notes": ["By their coarse meshes of k-points, the list's energies can be several meV off.", "Spins are opposed in 2/3 of the Cr–Cr pairs at 5.58 Å and in none at 7.90 Å. The spins form alternating (100) layers, 3.9 Å apart.", "This is the lowest state found from four collinear starts. The list's distances and energies, per Cr, are from rougher runs with fewer k-points, on the structure relaxed from parallel spins. With the full k-points, and relaxed only where that promised a gain, this state lies 24 meV per Cr below parallel spins. In the list, the state at +2875 is a metal."]}}